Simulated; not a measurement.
{"formula": "Sc4GaSe2S", "space_group": "P2/m", "property": "orbital make-up of the electronic states", "method": {"name": "r²SCAN, with Löwdin's projections of the states", "program": "our DFT code", "known_error": "In our tests on 61 crystals, our DFT code and VASP agreed within 0.05 eV on a centre and 1 point on a share nine times in ten, but another choice of orbitals often changes a share by 10 to 60% of itself, and typically moves a centre by 0.1 eV, or by 0.3 for an early metal's d and 0.7 for a metal's p."}, "notes": ["Our DFT code projects the states on free atoms' orbitals, made orthogonal by Löwdin's method, and our own script averages over energy, so counts and shares are approximate.", "A shell's centre is the mean energy of the middle 80% of its filled states, over all its element's atoms, and its marks are the means around their 10% and 90% points. Its count includes its share of the bonds, so a formally empty shell has one too.", "Energies are from the Fermi level, and states are counted down to −17 eV. A shell may have gaps between its marks, so its centre is a mean and needn't be a level. Weight in a distant band can pull a mark far out, and the centre too.", "Densities of states are of both spins, and are converged to about 5%, except beside narrow peaks and in dips. Those at the Fermi level are averaged over about 0.1 eV, so beside a steep edge they take in its tail.", "The rest of the states lies in shells that aren't named, such as most elements' outer s, or in no orbital, as between the atoms. Most metals' empty p shells aren't projected on, so their neighbours' counts and shares take in part of that weight.", "The d shell of Sc is wide enough to take in part of the neighbours' states, so its weight in the filled states and at the Fermi level can be too high.", "These states are calculated without spin–orbit coupling, which would split Se 4p."], "structure": {"cell": {"a": 6.659, "b": 3.785, "c": 6.704, "beta": 109}, "sites": [["Sc", "2m", 0.2527, 0, 0.7684], ["Sc", "2n", 0.2459, 0.5, 0.2392], ["Ga", "1a", 0, 0, 0], ["Se", "1f", 0, 0.5, 0.5], ["Se", "1g", 0.5, 0, 0.5], ["S", "1e", 0.5, 0.5, 0]], "relaxed_in": "r²SCAN", "starting_structure": "a calculated one from the Alexandria database"}, "values": {"filled_shells": {"Sc 3d": {"electrons_per_atom": 1.9, "centre_eV": -2.85, "lower_mark_eV": -7.9, "upper_mark_eV": -0.4}, "Ga 4s": {"electrons_per_atom": 1.3, "centre_eV": -6.4, "lower_mark_eV": -7.5, "upper_mark_eV": -4.8}, "Ga 4p": {"electrons_per_atom": 2.7, "centre_eV": -1.59, "lower_mark_eV": -5.0, "upper_mark_eV": -0.7}, "Se 4p": {"electrons_per_atom": 4.8, "centre_eV": -4.75, "lower_mark_eV": -6.2, "upper_mark_eV": -3.6}, "S 3p": {"electrons_per_atom": 4.8, "centre_eV": -5.27, "lower_mark_eV": -6.4, "upper_mark_eV": -4.2}}, "states_at_the_fermi_level_per_eV_per_atom": 0.41, "mean_states_per_eV_per_atom_in_ranges_from_the_fermi_level": {"−1.5 to 0 eV": 0.44, "−0.3 to 0 eV": 0.33, "0 to 0.3 eV": 0.4, "0 to 1.5 eV": 0.72}, "shares_at_the_fermi_level_percent": {"Sc 3d": 79, "Ga 4p": 10, "Se 4p": 4, "S 3p": 1, "the rest": 5}, "states_at_the_fermi_level_per_eV_per_atom_of_its_element": {"Sc 3d": 0.64, "Ga 4s": 0.003, "Ga 4p": 0.32, "Se 4p": 0.067, "S 3p": 0.041}}, "ground_state": {"method": "r²SCAN", "program": "our DFT code", "energy_above_hull_meV_per_atom": 50, "magnetic_order": "none"}, "notes_on_the_results": {"notes": ["Within 1.5 eV of the Fermi level the density of states, per eV and atom and averaged over about 0.1 eV, is highest (1.47) at the upper end of that range. Within 1.5 eV of the Fermi level it is lowest (0.23) at −0.40 eV."]}, "run_times": {"this_property": ["Our DFT code, r²SCAN single point with density of states (8 atoms, 324 k-points, 2,057-point k-mesh for the density of states): 40 s on 16 vCPUs (AMD EPYC)."]}}